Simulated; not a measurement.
{"title": "The residual resistivity of Al (fcc) with I on sites of Al, 5.8 for each 100 of all its sites", "composition, at.%": {"Al": 94.2, "I": 5.8}, "the perfect crystal": "Al (fcc), Fm-3m (225)", "series": ["The residual resistivity of Al (fcc) with I on sites of Al", "The residual resistivity of Al (fcc) with defects, about 6 for each 100 of all the crystal's sites", "The residual resistivity of metals with I on sites of the host, about 6 for each 100 of all the crystal's sites"], "method": "The Kubo–Greenwood formula, summed by our own script on the levels and velocities of plane-wave PAW DFT in VASP 6.6.1, in r²SCAN, PBEsol and LDA, all on structures that PBEsol relaxed at 400 eV on 2×2×2 k-points. Each method has one self-consistent run on each cell, on 8 other inequivalent k-points, at 400 eV, with a Gaussian smearing of 0.1 eV and the PBE PAW datasets Al and I. The runs have no spin, and no moments were tried. A periodic cell conducts perfectly by itself, so each one's conductivity, as a mean over directions, was summed with an added scattering rate η of 0.1 to 0.5 eV (a Lorentzian's half width), and fitted to 1/(ρ + aη) + cη. The result is the cells' mean ρ, and the extrapolation is our own. The atoms are at rest, so it leaves out phonons, as well as grain boundaries, surfaces, spin–orbit coupling and localisation beyond the cell.", "structures found by": "Three supercells of different shapes each had 208 Al sites. In each, 12 random Al atoms were replaced by I. Each cell was shaken and relaxed on the learned potential PET-MAD, and PBEsol then relaxed its atoms and its cell. The disorder is frozen in, and wasn't annealed. We didn't calculate whether the crystal would hold so much, or would hold it in this form, so a real film may instead have other defects, clusters or a second phase.", "our tests": "We compared about 680 of our results with about 3 defects for each 100 sites, in PBEsol, with the dilute limit by another method and program, which they needn't match exactly. In hosts with ample carriers, about 530 defects with no spin gave a median of 0.99 times that limit, with four fifths between 0.78 and 1.22 times, and all between 0.3 and 2.5. Another 70 weak scatterers, whose limit is under 5 µΩ·cm, gave 0.8 to 2.3 times, and 34 that were run with spin 0.2 to 1.9. In semimetals and other hosts with few carriers, 46 gave 0.1 to 3.3 times. That leaves out the cases that we call unresolved and ten whose guests lay in another place, and no larger amount was compared. The functionals share these errors, so their spread is no bound on them.", "lab check": "This method narrowly passed its lab check on crystals. r²SCAN (or PBEsol, for three with moments) was off by a factor of 1.32 on average, where our limit for passing is 1.35, against the measured residual resistivities of 21 crystals with 2 to 26% of vacancies or solutes. It gave 0.6 to 1.3 times the measured value, but 3.5 times for one nitride whose perfect crystal is unstable. It put in the right order all ten pairs that differ only in amount, and whose measured values differ by over 20%. None had interstitials or exchanged atoms, and none was of NiAl, TiN, Ru, Mo, Rh or Ir.", "doubts": ["Some of these results are doubtful; see the notes after them."], "results": {"r²SCAN": {"the residual resistivity, in µΩ·cm": 30.8, "the same from each cell alone, µΩ·cm": [29.9, 35.8, 26.7], "the same from η of 0.2 to 0.6 eV, µΩ·cm": 31.5, "the same for the perfect crystal, which should give zero, µΩ·cm": 0.0, "states at the Fermi level, per eV and atom": 0.38, "the perfect crystal's states there": 0.41}, "PBEsol": {"the residual resistivity, in µΩ·cm": 27.7, "the same from each cell alone, µΩ·cm": [27.4, 32.0, 23.6], "the same from η of 0.2 to 0.6 eV, µΩ·cm": 28.2, "the same for the perfect crystal, which should give zero, µΩ·cm": 0.1, "states at the Fermi level, per eV and atom": 0.41, "the perfect crystal's states there": 0.43}, "LDA": {"the residual resistivity, in µΩ·cm": 27.4, "the same from each cell alone, µΩ·cm": [27.2, 31.8, 23.3], "the same from η of 0.2 to 0.6 eV, µΩ·cm": 27.9, "the same for the perfect crystal, which should give zero, µΩ·cm": 0.1, "states at the Fermi level, per eV and atom": 0.41, "the perfect crystal's states there": 0.42}}, "the methods' range, as % of their mean": 12, "the resistivity over the number of defects for each 100 of all the sites, µΩ·cm": {"r²SCAN": 5.3, "PBEsol": 4.8, "LDA": 4.7}, "each element's rough share of the states at the Fermi level within the atoms' spheres, in r²SCAN, %": {"Al": 90, "I": 10}, "the relaxed cells, in PBEsol": {"density, g/cm³": 3.01, "the perfect crystal's density, g/cm³": 2.76, "swelling over the perfect crystal with as many sites, % by volume (unsure by 0.5 points or more)": 11.5, "the largest principal strain of any cell against the perfect crystal, at equal volumes, % (unsure by up to 2 points)": 12.1, "rms move of the atoms from their sites, Å": 0.93, "shortest and typical distance from an atom of the first element to the nearest of the second, Å": {"I–I": [3.18, 3.61], "I–Al": [2.65, 2.84], "Al–Al": [2.56, 2.75]}}, "the first cell": {"vectors, Å": [[3.847, -9.639, 10.71], [3.626, -8.63, -13.688], [13.939, 6.423, 0.456]], "atoms, Å": [["Al", 17.28, -4.22, -11.49], ["Al", 17.26, -6.1, -9.36], ["Al", 17.18, -8.03, -7.27], ["Al", 17.1, -12.1, -3.2], ["Al", 17.06, -10.07, -5.17], ["Al", 18.95, -8.08, -5.1], ["Al", 15.18, -14.18, -3.2], ["Al", 19.13, -10.17, -3.21], ["Al", 11.32, -6.52, -11.82], ["Al", 13.29, -4.42, -11.82], ["Al", 15.18, -2.38, -11.72], ["Al", 9.2, -10.28, -9.52], ["Al", 11.22, -8.36, -9.61], ["Al", 13.27, -6.36, -9.71], ["Al", 15.17, -4.26, -9.57], ["Al", 9.08, -12.35, -7.35], ["Al", 10.69, -9.81, -7.18], ["Al", 13.07, -8.33, -7.53], ["Al", 14.98, -6.19, -7.5], ["Al", 16.96, -4.04, -7.27], ["Al", 9.03, -14.36, -5.21], ["Al", 10.91, -12.21, -5.1], ["Al", 12.55, -9.96, -5.13], ["Al", 14.89, -8.21, -5.39], ["Al", 16.78, -6.08, -5.28], ["Al", 9.05, -16.33, -3.24], ["Al", 10.95, -14.17, -3.07], ["Al", 12.98, -12.22, -3.22], ["Al", 14.86, -10.05, -3.28], ["Al", 18.78, -5.88, -3.35], ["Al", 15.08, -12.1, -1.33], ["Al", 18.78, -9.9, 0.97], ["Al", 6.52, -14.12, 0.41], ["Al", 5.21, -8.57, -11.84], ["Al", 7.12, -6.52, -11.83], ["Al", 13.12, -14.19, -1.23], ["Al", 5.15, -10.47, -9.72], ["Al", 7.09, -8.34, -9.64], ["Al", 9.07, -6.36, -9.71], ["Al", 11.22, -4.43, -10.01], ["Al", 13.07, -2.34, -9.89], ["Al", 2.7, -6.35, -8.11], ["Al", 5.11, -12.38, -7.58], ["Al", 7.08, -10.39, -7.7], ["Al", 11.1, -6.2, -7.9], ["Al", 12.96, -4.16, -7.82], ["Al", 14.78, -2.1, -7.69], ["Al", 7.0, -12.51, -5.53], ["Al", 8.71, -10.44, -5.37], ["Al", 12.33, -7.89, -3.5], ["Al", 12.66, -6.31, -5.7], ["Al", 14.63, -4.05, -5.63], ["Al", 6.82, -14.35, -3.41], ["Al", 8.79, -12.23, -3.24], ["Al", 10.36, -9.92, -3.34], ["Al", 13.97, -8.17, -1.41], ["Al", 14.43, -6.02, -3.71], ["Al", 4.63, -10.17, -1.6], ["Al", 6.9, -16.33, -1.4], ["Al", 8.73, -14.2, -1.34], ["Al", 15.14, -9.84, 0.32], ["Al", 18.35, -5.68, 0.81], ["Al", 16.44, -9.77, 2.72], ["Al", 18.23, -7.68, 2.71], ["Al", 17.03, -2.15, -9.49], ["Al", 4.88, -6.45, -9.98], ["Al", 4.87, -8.37, -7.76], ["Al", 6.55, -6.19, -7.85], ["Al", 8.73, -4.67, -7.39], ["Al", 12.43, -1.99, -5.98], ["Al", 14.42, 0.09, -5.81], ["Al", 8.31, -8.09, -3.53], ["Al", 10.44, -6.0, -3.74], ["Al", 10.93, -4.23, -5.91], ["Al", 14.14, -1.73, -3.83], ["Al", 6.46, -12.24, -1.61], ["Al", 8.22, -10.06, -1.54], ["Al", 10.24, -7.84, -1.51], ["Al", 12.31, -5.87, -1.58], ["Al", 12.56, -3.96, -3.69], ["Al", 14.11, -3.69, -1.44], ["Al", 8.26, -11.89, 0.55], ["Al", 10.02, -9.73, 0.62], ["Al", 12.13, -7.74, 0.59], ["Al", 14.07, -5.69, 0.61], ["Al", 16.18, -3.59, 0.56], ["Al", 4.47, -4.23, -8.14], ["Al", 10.07, -11.59, 2.71], ["Al", 12.02, -9.62, 2.61], ["Al", 14.27, -7.88, 2.39], ["Al", 16.12, -5.7, 2.48], ["Al", 4.1, -10.02, 2.31], ["Al", 14.13, -9.68, 4.58], ["Al", 16.09, -7.63, 4.6], ["Al", 17.97, -5.55, 4.74], ["Al", 4.49, -6.16, -5.95], ["Al", 6.36, -3.99, -6.08], ["Al", 8.14, -1.87, -5.95], ["Al", 16.52, -1.74, -5.59], ["Al", 6.69, -5.93, -4.12], ["Al", 8.65, -4.13, -4.49], ["Al", 10.28, -1.97, -4.07], ["Al", 12.11, 0.14, -3.99], ["Al", 14.11, 2.15, -3.9], ["Al", 6.29, -7.97, -1.59], ["Al", 8.26, -5.88, -1.77], ["Al", 10.32, -3.93, -1.88], ["Al", 12.06, -1.8, -1.83], ["Al", 13.9, 0.31, -1.86], ["Al", 6.31, -9.96, 0.52], ["Al", 8.12, -7.76, 0.47], ["Al", 10.13, -5.75, 0.35], ["Al", 12.03, -3.72, 0.36], ["Al", 14.04, -1.64, 0.34], ["Al", 6.18, -11.97, 2.46], ["Al", 8.02, -9.72, 2.6], ["Al", 10.0, -7.65, 2.51], ["Al", 12.05, -5.69, 2.46], ["Al", 13.99, -3.61, 2.47], ["Al", 15.94, -1.53, 2.46], ["Al", 7.93, -11.71, 4.52], ["Al", 9.92, -9.5, 4.61], ["Al", 12.06, -7.68, 4.49], ["Al", 14.04, -5.68, 4.42], ["Al", 15.89, -3.56, 4.54], ["Al", 13.92, -7.63, 6.56], ["Al", 15.84, -5.56, 6.61], ["Al", 17.72, -3.44, 6.71], ["Al", 2.32, -4.29, -6.22], ["Al", 4.17, -4.04, -4.16], ["Al", 5.9, -1.86, -4.23], ["Al", 8.01, 0.13, -4.05], ["Al", 4.57, -7.44, -3.61], ["Al", 5.56, -4.78, -1.95], ["Al", 9.91, 0.07, -2.01], ["Al", 11.85, 2.19, -2.01], ["Al", 13.81, 4.27, -1.93], ["Al", 4.25, -8.09, 0.35], ["Al", 6.05, -5.94, 0.38], ["Al", 8.01, -3.95, 0.43], ["Al", 9.94, -1.81, 0.12], ["Al", 11.92, 0.27, 0.11], ["Al", 13.86, 2.31, 0.18], ["Al", 6.0, -7.84, 2.46], ["Al", 7.94, -5.72, 2.51], ["Al", 10.0, -3.71, 2.3], ["Al", 11.94, -1.62, 2.19], ["Al", 13.9, 0.42, 2.24], ["Al", 5.91, -9.8, 4.44], ["Al", 7.86, -7.6, 4.56], ["Al", 10.03, -5.69, 4.41], ["Al", 11.91, -3.58, 4.35], ["Al", 13.87, -1.52, 4.35], ["Al", 15.69, 0.58, 4.52], ["Al", 5.89, -11.78, 6.43], ["Al", 7.77, -9.62, 6.54], ["Al", 9.77, -7.47, 6.56], ["Al", 11.97, -5.66, 6.36], ["Al", 13.81, -3.54, 6.43], ["Al", 15.62, -1.46, 6.57], ["Al", 11.68, -7.51, 8.56], ["Al", 13.67, -5.48, 8.56], ["Al", 15.61, -3.49, 8.56], ["Al", 1.92, -3.96, -2.23], ["Al", 3.98, -2.12, -2.07], ["Al", 5.81, 0.1, -2.09], ["Al", 4.02, -3.92, 0.17], ["Al", 5.75, -1.8, 0.17], ["Al", 7.81, 0.1, -0.06], ["Al", 9.79, 2.16, -0.09], ["Al", 11.76, 4.23, -0.02], ["Al", 3.88, -5.9, 2.15], ["Al", 5.89, -3.76, 2.32], ["Al", 7.81, -1.75, 2.12], ["Al", 9.81, 0.3, 2.0], ["Al", 11.76, 2.34, 2.07], ["Al", 3.82, -7.86, 4.22], ["Al", 5.73, -5.75, 4.35], ["Al", 9.93, -1.48, 4.05], ["Al", 11.81, 0.51, 4.11], ["Al", 5.66, -7.77, 6.41], ["Al", 7.5, -5.76, 6.66], ["Al", 11.75, -1.36, 6.11], ["Al", 5.7, -9.81, 8.44], ["Al", 7.52, -7.72, 8.61], ["Al", 9.37, -5.73, 8.67], ["Al", 1.84, -2.08, -0.16], ["Al", 3.68, 0.03, -0.07], ["Al", 5.67, 2.03, -0.08], ["Al", 1.81, -3.97, 1.91], ["Al", 3.66, -1.84, 2.09], ["Al", 5.61, 0.2, 2.06], ["Al", 3.68, -3.81, 4.12], ["Al", 3.56, -5.84, 6.22], ["Al", 3.61, -7.84, 8.24], ["Al", 17.56, -3.38, 10.78], ["I", 17.41, -9.07, -1.3], ["I", 8.87, -7.55, -6.38], ["I", 12.14, -10.64, -1.06], ["I", 16.12, -6.18, -1.5], ["I", 9.9, -2.28, -8.65], ["I", 10.95, -13.4, 0.57], ["I", 5.87, -9.51, -5.0], ["I", 16.62, -3.21, -3.11], ["I", 2.76, -6.61, -1.59], ["I", 7.52, -2.64, -2.12], ["I", 8.33, -3.4, 5.24], ["I", 10.84, -3.41, 7.78]]}, "notes_on_the_results": {"doubts": ["In the relaxation up to 57% of a cell's atoms on sites moved by over 0.6 Å, so the lattice has partly rebuilt itself, and the name says only how it began.", "A cell changed its shape by 12%, which a film's surroundings might not allow."]}, "run_times": ["relaxations with the learned potential PET-MAD, and not DFT, 4 runs (208 atoms): 49 to 276 s each on 4 vCPUs (AMD EPYC, Intel Xeon).", "PBEsol relaxation, in VASP, 7 runs (208 atoms): 243 to 3,201 s each on 32 vCPUs (AMD EPYC).", "r²SCAN single point with optical matrix elements, in VASP, 6 runs (208 atoms): 614 to 1,549 s each on 32 vCPUs (AMD EPYC, Intel Xeon).", "PBEsol single point with optical matrix elements, in VASP, 6 runs (208 atoms): 307 to 1,007 s each on 32 vCPUs (AMD EPYC, Intel Xeon).", "LDA single point with optical matrix elements, in VASP, 6 runs (208 atoms): 200 to 1,002 s each on 32 vCPUs (AMD EPYC, Intel Xeon)."]}